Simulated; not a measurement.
{"formula": "Co0.233Fe0.767Al", "space_group": "Pm-3m", "property": "random alloy", "of": {"alloy": "Co1-xFexAl", "x": 0.767}, "method": {"name": "r²SCAN on a special quasirandom cell of 60 atoms, at 0 K and without the entropy of mixing", "program": "The DFT code, and icet 4.0 for the arrangement", "known_error": "We have no test on such alloys, and in our tests on eight alloys of two metals, the mixing energy missed the measured or fitted one by 17 meV per atom on average, and by 48 in Cu–Au."}, "notes": ["Those differ slightly, which adds to the error of any difference between the runs, and can by itself fail a check.", "The cell's spins were started in the antiferromagnetic order that was found for FeAl. No other start was tried, so a lower state may exist, and a real alloy's spins may be disordered. The mixing energy is taken from each end member's own lowest state, which for CoAl is antiferromagnetic.", "In our tests on metals, r²SCAN made strong magnets' moments 14% too large on average, and gave moments to many that have no magnetic order, which can also shift a mixing energy.", "The distances are means over each shared site's 8 nearest atoms.", "Our list of phases has no other structure of this formula, so none was compared.", "r²SCAN puts the magnetic metals Cr, Fe and Co too low in energy beside many of their compounds, so one that has been made can seem unstable, most of all where that element is among its competing phases. In our tests, the formation energies of CoSb, Co₂P, Zr₂Co, HfCo₂, FeGe, FeSi and Cr₃Si lay about 0.1 to 0.2 eV per atom above measured ones, but those of Pt's alloys with Cr or Fe (CrPt₃, FePt, FePt₃ and Fe₃Pt) lay about as far below."], "structure": {"cell": {"a": 2.895}, "sites": [[{"Co": 0.233, "Fe": 0.767}, "1a", 0, 0, 0], ["Al", "1b", 0.5, 0.5, 0.5]], "relaxed_in": "r²SCAN", "starting_structure": "one between the relaxed CoAl and FeAl, both begun in the structure of CoAl, which is a calculated one from the Materials Project"}, "values": {"mixing_energy_meV_per_atom": 15.8, "interaction_parameter_eV_per_shared_site": 0.177, "formation_energy_eV_per_atom": -0.262, "net_spin_moment_μB_per_atom": null, "mean_sizes_of_spin_moments_in_atomic_spheres_μB": {"Co": 0.32, "Fe": 1.96}, "density_g_per_cm3": 5.73, "volume_Å3_per_atom": 12.11, "volume_above_vegards_law_percent": -1.7, "mean_nearest_neighbour_distances_Å": {"Co–Al": 2.47, "Fe–Al": 2.52}}, "ground_state": {"method": "r²SCAN", "program": "dft", "energy_above_hull_meV_per_atom": 51}, "notes_on_the_results": {"notes": ["Among measured and predicted phases the hull is of Fe3Al4 (C2/m), CoAl (Pm-3m) and Fe2Al (P-3m1), and lies 35 meV per atom below the end members in this structure, from which the mixing energy is taken.", "The mixing energy takes the end members on the cell's own k-points, and would be 15.8 meV per atom with them on their usual meshes. In our tests on small cells of metals, the k-points left errors of up to 4 meV per atom in the mixing energy.", "Of its spins, 2 of the 5 on Co ended reversed.", "The cell's net moment of 0.05 μB per atom doesn't count as a value, since it depends on how this one arrangement shares the atoms between the two directions of spin.", "The structure is the supercell's average, in CoAl's symmetry, and the atoms lie up to 0.16 Å from its sites. A learned potential took the relaxation's first steps, and DFT finished it.", "The formation energy is relative to ferromagnetic fcc Co (lower in r²SCAN than its usual form), ferromagnetic bcc Fe and fcc Al."]}, "run_times": {"this_property": ["r²SCAN single point, 22 runs: from 2 s (2 atoms, 500 k-points, spin-polarised) to 12 s (8 atoms, 864 k-points, spin-polarised, light settings) on 4 vCPUs, summing to 2.4 min.", "r²SCAN single point, 3 runs (spin-polarised): from 17 s (4 atoms, 2,250 k-points) to 12 min (60 atoms, 150 k-points) on 16 vCPUs (AMD EPYC), summing to 12 min.", "r²SCAN relaxation, 9 runs (spin-polarised): from 8 s (2 atoms, 4,000 k-points, 6 steps) to 39 s (4 atoms, 5,488 k-points, 5 steps) on 4 vCPUs, summing to 2.2 min.", "r²SCAN relaxation (4 atoms, 4,056 k-points, spin-polarised, 6 steps): 11 s on 16 vCPUs (AMD EPYC).", "r²SCAN single point with band energies (4 atoms, 5,488 k-points, bands at 405 k-points, spin-polarised): 30 s on 4 vCPUs (Intel Xeon Platinum 8259CL).", "r²SCAN single point with band energies (4 atoms, 4,056 k-points, bands at 375 k-points, spin-polarised): 9 s on 16 vCPUs (AMD EPYC).", "The learned potential PET-OMat, first guess at the structure, which DFT may not use (2 atoms): 11 s on 4 vCPUs (AMD EPYC).", "r²SCAN single point, 7 runs (2 atoms, spin-polarised): from 3 s (500 k-points) to 7 s (3,456 k-points, light settings) on 4 vCPUs (AMD EPYC), summing to 34 s.", "r²SCAN relaxation (2 atoms, 3,456 k-points, spin-polarised, 5 steps): 21 s on 4 vCPUs (AMD EPYC).", "r²SCAN relaxation (60 atoms, 60 k-points, spin-polarised, 3 steps): 63 min on 16 vCPUs (AMD EPYC).", "The learned potential PET-OMat, relaxations of the shaken end members, with the choice of their supercell (60 atoms): 25 s on 4 vCPUs (AMD EPYC).", "icet and the learned potential PET-OMat, search for a special quasirandom structure, and its relaxation to start DFT from (60 atoms): 18 s on 4 vCPUs (AMD EPYC).", "r²SCAN relaxation, with its SCF unconverged (60 atoms, 60 k-points, spin-polarised): 34 min on 16 vCPUs (AMD EPYC).", "r²SCAN relaxation, unconverged (60 atoms, 60 k-points, spin-polarised, 6 steps): 4.0 h on 32 vCPUs (Intel Xeon).", "r²SCAN relaxation, unconverged (60 atoms, 60 k-points, spin-polarised, 6 steps): 2.1 h on 16 vCPUs (AMD EPYC).", "Together these used 190 vCPU-hours.", "Its runs, timed or not, include those on its pure end members."]}}